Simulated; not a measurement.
{"formula": "La3Ir2Zn4", "space_group": "C2/m", "property": "relaxed structure and formation energy", "method": {"name": "r²SCAN", "program": "dft", "known_error": "On alloys and other crystals with few anions or none in our tests, it missed measured formation enthalpies by 0.05 eV per atom and volumes by 1.5% on average. Its competing phases and elements may have used any of our builds. Put on one zero, their energies agreed within 0.13 meV per atom in nine of ten, but about one magnetic run in fifty ended in another state."}, "notes": ["A learned potential took the relaxation's first steps, and DFT finished it. No distortion of lower symmetry was looked for, except any that an order of spins or orbitals brings, so the crystal may be unstable against one.", "The values with spin–orbit coupling rest on a further run, with no atom moved. All the others leave it out.", "The hull is built from a list of measured and predicted phases of these elements, in the same method. Most of those were relaxed by a learned potential and then loosely by DFT, which in a few left the potential's cell as it was.", "In our tests the cohesive energies of 22 transition metals missed by 0.4 eV per atom on average, and a compound carries its elements' errors in proportion.", "The states at the Fermi level are averaged over about 0.1 eV.", "A label such as La1 counts that element's sites, in the structure's order.", "The formation energy is relative to double hcp La, fcc Ir and hcp Zn.", "Our list of phases has no other structure of this formula, so none was compared."], "values": {"formation_energy_eV_per_atom": -0.57, "energy_above_hull_meV_per_atom": 18, "cohesive_energy_eV_per_atom": 4.12, "band_gap_eV": 0.0, "states_at_fermi_level_per_eV_per_atom": 0.63, "unenhanced_sommerfeld_coefficient_mJ_per_K2_per_mol_of_atoms": 1.49, "density_g_per_cm3": 8.85, "volume_Å3_per_atom": 22.15, "magnetic_order": "none", "formation_energy_with_spin_orbit_eV_per_atom": -0.561, "band_gap_with_spin_orbit_eV": 0.0, "states_at_fermi_level_with_spin_orbit_per_eV_per_atom": 0.64, "dimensions_of_bonding": 3, "is_polar": false, "nearest_neighbours_Å": {"Zn–Zn": 2.52, "Ir–Zn": 2.58, "La–Ir": 3.05}, "neighbours": {"La1": "4 Ir at 3.09 Å, 8 Zn (2 at 3.12, 4 at 3.22 and 2 at 3.41 Å) and 2 La at 3.85 Å", "La2": "4 Ir (2 at 3.05, 1 at 3.10 and 1 at 3.74 Å), 8 Zn at 3.22 to 3.43 Å and 3 La (1 at 3.85 and 2 at 3.99 Å)", "Ir": "3 Zn at 2.58 Å and 6 La (5 at 3.05 to 3.10 and 1 at 3.74 Å)", "Zn1": "2 Ir at 2.58 Å, 1 Zn at 2.61 Å and 6 La at 3.12 to 3.29 Å", "Zn2": "2 Zn at 2.52 Å, 1 Ir at 2.58 Å and 6 La (4 at 3.22, 1 at 3.41 and 1 at 3.43 Å)"}, "lowest_mixture_of_other_formulas": [{"formula": "LaIrZn", "space_group": "Pnma", "share_of_atoms": 0.667, "formation_energy_eV_per_atom": -0.681, "structure_is_by_analogy": true}, {"formula": "LaZn2", "space_group": "Imma", "share_of_atoms": 0.333, "formation_energy_eV_per_atom": -0.4, "structure_is_from": "the Materials Project"}], "energy_above_that_mixture_meV_per_atom": 18}, "structure": {"cell": {"a": 11.528, "b": 4.24, "c": 8.695, "beta": 110.25}, "sites": [["La", "2a", 0, 0, 0], ["La", "4i", 0.3144, 0, 0.3524], ["Ir", "4i", 0.3884, 0, 0.7311], ["Zn", "4i", 0.0345, 0, 0.372], ["Zn", "4i", 0.2785, 0, 0.9438]], "relaxed_in": "r²SCAN", "before_relaxation": {"source": "a calculated one from the Alexandria database", "space_group": "C2/m", "cell": {"a": 11.551, "b": 4.286, "c": 8.765, "beta": 111.49}, "sites": [["La", "2a", 0, 0, 0], ["La", "4i", 0.3136, 0, 0.3544], ["Ir", "4i", 0.3892, 0, 0.7318], ["Zn", "4i", 0.0317, 0, 0.3702], ["Zn", "4i", 0.2791, 0, 0.9445]]}}, "notes_on_the_results": {"notes": ["No lower state came from starting with parallel or opposed spins."]}, "run_times": {"relaxation_and_ground_state": ["The learned potential PET-MAD, first guess at the structure, which DFT may not use (9 atoms): 13 s on 4 vCPUs (AMD EPYC).", "r²SCAN single point, 4 runs (9 atoms): from 13 s (180 k-points, light settings) to 15 s (200 k-points, light settings) on 4 vCPUs (AMD EPYC), summing to 58 s.", "r²SCAN single point, 9 runs: from 9 s (9 atoms, 180 k-points, spin-polarised, light settings) to 26 s (18 atoms, 96 k-points, spin-polarised, light settings) on 16 vCPUs (AMD EPYC), summing to 2.1 min.", "r²SCAN relaxation (9 atoms, 240 k-points, 6 steps): 18 s on 16 vCPUs (AMD EPYC).", "r²SCAN single point with band energies (9 atoms, 240 k-points, bands at 314 k-points): 19 s on 16 vCPUs (AMD EPYC).", "r²SCAN single point with density of states (9 atoms, 135 k-points, 1,080-point k-mesh for the density of states): 13 s on 16 vCPUs (AMD EPYC).", "r²SCAN+SOC single point with density of states (9 atoms, 135 k-points, 1,080-point k-mesh for the density of states): 51 s on 16 vCPUs (AMD EPYC).", "Together these used 66 vCPU-minutes."]}}